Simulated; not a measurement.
{"formula": "Bi2MnF11", "space_group": "C2/c", "property": "Bader charges", "method": {"name": "r²SCAN+U (U = 1.7 eV on Mn), with Bader's analysis of the density", "program": "our DFT code", "known_error": "In our tests on over 100 crystals, our DFT code's and VASP's mean charges of an element differed by 0.01 e in the median, and by about 0.3 e at most, in perchlorates, where our DFT code's match a calculation with all the electrons."}, "notes": ["Sites are numbered by element in the order of the structure's list, and are given only where an element's atoms differ by 0.05 e or more.", "A Bader charge is not an oxidation state: in a salt it's usually smaller, and in an alloy it also counts how the atoms share the space.", "Our own script averages the atoms' charges, and gives any maximum of the density on a bond between two like atoms of a non-metal or metalloid to those atoms.", "Electrons between the atoms, as in an electride, count as an atom's unless the density has a maximum there.", "The values leave out spin–orbit coupling.", "The remaining notes are on the crystal's structure and ground state.", "r²SCAN+U can choose the wrong magnetic order, or give one to a crystal that really has none."], "caution": "The crystal's structure or ground state is in some doubt; see the notes after the results.", "structure": {"cell": {"a": 14.522, "b": 8.127, "c": 8.819, "beta": 127.95}, "sites": [["Bi", "8f", 0.185, 0.0611, 0.2232], ["Mn", "4e", 0, 0.4274, 0.25], ["F", "4a", 0, 0, 0], ["F", "8f", 0.0689, 0.2627, 0.2011], ["F", "8f", 0.0658, 0.4224, 0.705], ["F", "8f", 0.1314, 0.4135, 0.4989], ["F", "8f", 0.1724, 0.0046, 0.9565], ["F", "8f", 0.2443, 0.1983, 0.7844]], "relaxed_in": "r²SCAN+U (U = 1.7 eV on Mn)", "starting_structure": "a calculated one from the Alexandria database"}, "values": {"mean_charges_e": {"Bi": 2.5, "Mn": 2.28, "F": -0.66}, "charges_of_unlike_sites_e": {"F1": -0.69, "F2": -0.69, "F3": -0.57, "F4": -0.66, "F5": -0.7, "F6": -0.68}, "mean_basin_volumes_Å3": {"Bi": 15.4, "Mn": 6.2, "F": 14.8}}, "ground_state": {"method": "r²SCAN+U", "program": "our DFT code", "energy_above_hull_meV_per_atom": 34, "magnetic_order": "ferromagnetic", "kind_of_order_is_decided_in_this_method": false}, "notes_on_the_results": {"notes": ["The basins leave out 3% of the cell, where the density is under 0.001 electrons per bohr³.", "The remaining notes are on the crystal's structure and ground state.", "The crystal's relaxation moved far from the starting structure.", "The magnetic order is undecided, since the lowest states are too close to rank with confidence.", "The ground state's Fermi level lies about 1.1 eV below a gap of about 1.7 eV, with 2 holes between them for every 28 atoms.", "The crystal comes out as a metal with its U, which suits insulators: a U favours moments, and an order of charges or orbitals that would open a gap can be missed."]}, "run_times": {"this_property": ["Our DFT code, r²SCAN+U single point with Bader charges (28 atoms, 6×6×6 k-mesh, spin-polarised): 93 s on 16 vCPUs (AMD EPYC)."]}}